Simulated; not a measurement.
{"formula": "LaIrZn11", "space_group": "C2/m", "property": "orbital make-up of the electronic states", "method": {"name": "r²SCAN, with Löwdin's projections of the states", "program": "our DFT code", "known_error": "In our tests on 61 crystals, our DFT code and VASP agreed within 0.05 eV on a centre and 1 point on a share nine times in ten, but another choice of orbitals often changes a share by 10 to 60% of itself, and typically moves a centre by 0.1 eV, or by 0.3 for an early metal's d and 0.7 for a metal's p."}, "notes": ["Our DFT code projects the states on free atoms' orbitals, made orthogonal by Löwdin's method, and our own script averages over energy, so counts and shares are approximate.", "A shell's centre is the mean energy of the middle 80% of its filled states, over all its element's atoms, and its marks are the means around their 10% and 90% points. Its count includes its share of the bonds, so a formally empty shell has one too.", "In our tests against measurement (in arXiv:1505.05245 and arXiv:2007.11150), r²SCAN put the d states of Zn and Cd 1.6 to 3.2 eV too high.", "Energies are from the Fermi level, and states are counted down to −12 eV, or −17 for La 5d and Zn 3d. A shell may have gaps between its marks, so its centre is a mean and needn't be a level. Weight in a distant band can pull a mark far out, and the centre too.", "Densities of states are of both spins, and are converged to about 5%, except beside narrow peaks and in dips. Those at the Fermi level are averaged over about 0.1 eV, so beside a steep edge they take in its tail.", "The d shell of La is wide enough to take in part of the neighbours' states, so its weight in the filled states and at the Fermi level can be too high.", "The f shell of La is empty in the free atom, so its count is mixed in from other states, and its weight in the filled states and at the Fermi level depends much on the projection.", "These states are calculated without spin–orbit coupling, which would split Ir 5d."], "caution": "Some of these results are doubtful; see the notes after them.", "values": {"filled_shells": {"La 5d": {"electrons_per_atom": 3.3, "centre_eV": -2.29, "lower_mark_eV": -6.8, "upper_mark_eV": -0.3}, "La 4f": {"electrons_per_atom": 0.2, "centre_eV": -1.91, "lower_mark_eV": -6.1, "upper_mark_eV": -0.2}, "Ir 5d": {"electrons_per_atom": 8.5, "centre_eV": -2.82, "lower_mark_eV": -5.5, "upper_mark_eV": -1.1}, "Zn 3d": {"electrons_per_atom": 10.0, "centre_eV": -7.65, "lower_mark_eV": -8.3, "upper_mark_eV": -7.1}}, "states_at_the_fermi_level_per_eV_per_atom": 0.29, "mean_states_per_eV_per_atom_in_ranges_from_the_fermi_level": {"−1.5 to 0 eV": 0.39, "−0.3 to 0 eV": 0.31, "0 to 0.3 eV": 0.34, "0 to 1.5 eV": 0.29}, "shares_at_the_fermi_level_percent": {"La 5d": 23, "Ir 5d": 14, "Zn 3d": 2, "La 4f": 2, "the rest": 59}, "states_at_the_fermi_level_per_eV_per_atom_of_its_element": {"La 5d": 0.88, "La 4f": 0.082, "Ir 5d": 0.53, "Zn 3d": 0.008}}, "structure": {"cell": {"a": 5.073, "b": 12.752, "c": 6.811, "beta": 111.5}, "sites": [["La", "2a", 0, 0, 0], ["Ir", "2c", 0, 0, 0.5], ["Zn", "2d", 0, 0.5, 0.5], ["Zn", "4e", 0.25, 0.25, 0], ["Zn", "8j", 0.1154, 0.3854, 0.2269], ["Zn", "8j", 0.1597, 0.1765, 0.3591]], "relaxed_in": "r²SCAN", "starting_structure": "a calculated one from the Alexandria database"}, "ground_state": {"method": "r²SCAN", "program": "our DFT code", "energy_above_hull_meV_per_atom": 32, "magnetic_order": "none"}, "notes_on_the_results": {"notes": ["Within 1.5 eV of the Fermi level the density of states, per eV and atom and averaged over about 0.1 eV, is highest (0.48) at −1.15 eV. Within 1.5 eV of the Fermi level it is lowest (0.24) at +1.20 eV.", "The rest of the states lies in shells that aren't named, such as most elements' outer s, or in no orbital, as between the atoms. At the Fermi level it is so large that the named shells are a poor description. Most metals' empty p shells aren't projected on, so their neighbours' counts and shares take in part of that weight."]}, "run_times": {"this_property": ["Our DFT code, r²SCAN single point with density of states (13 atoms, 384 k-points, 2,475-point k-mesh for the density of states): 68 s on 16 vCPUs (AMD EPYC)."]}}